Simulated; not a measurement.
{"formula": "Zn3GeTe2F6", "space_group": "C2", "property": "refractive index and optical absorption", "method": {"name": "r²SCAN by independent particles, moved to HSE06's gap, without excitons, local fields, phonons or spin–orbit coupling", "program": "dft", "known_error": "In our tests on 54 crystals with direct gaps over 1.2 eV, it missed the refractive index measured below the gap by 3% on average, while Abbe numbers were about a quarter too high, and absorption near the edge was often only half the measured."}, "notes": ["If p, d or f levels of Te form a band edge, spin–orbit coupling mixes them, which can shrink the spread between polarisations.", "The onsets share the error of HSE06's gap. In our tests on 150 semiconductors to which it gave 1 to 4 eV, HSE06 missed the measured gap by 0.3 eV on average, and was up to about 1 eV too narrow in ionic ones.", "The remaining notes are on the crystal's structure and ground state.", "The gap of a halide in r²SCAN is typically 25 to 35% too narrow, by our tests.", "With spin–orbit coupling a gap in r²SCAN is usually too narrow, so it needn't be nearer the real one than the gap without."], "caution": "Some of these results are doubtful; see the notes after them.", "structure": {"cell": {"a": 12.852, "b": 7.032, "c": 4.533, "beta": 94.61}, "sites": [["Zn", "2a", 0, 0, 0], ["Zn", "4c", 0.2107, 0.3165, 0.7408], ["Ge", "2b", 0, 0.6191, 0.5], ["Te", "4c", 0.1774, 0.1258, 0.2256], ["F", "4c", 0.0609, 0.8078, 0.7347], ["F", "4c", 0.0611, 0.4366, 0.7352], ["F", "4c", 0.1108, 0.6253, 0.2918]], "relaxed_in": "r²SCAN", "starting_structure": "a calculated one from the Alexandria database"}, "values": {"refractive_index_at_long_wavelengths": 2.1, "electronic_permittivity": 4.42, "refractive_index_at_589_nm": 2.21, "refractive_index_at_589_nm_by_polarisation": {"at 11° from a": 2.09, "along b": 2.16, "at 15° from c": 2.37}, "birefringence_at_long_wavelengths": 0.219, "birefringence_at_589_nm": 0.288, "abbe_number": 13, "onset_of_direct_absorption_at_1_per_μm_eV": 3.03, "onset_above_band_gap_eV": 0.04, "onset_of_direct_absorption_at_10_per_μm_eV": 3.82, "direct_absorption_at_589_nm_per_μm": 0, "efficiency_of_an_ideal_solar_cell_0.5_μm_thick_by_direct_absorption_percent": 4.1}, "ground_state": {"method": "r²SCAN", "program": "dft", "energy_above_hull_meV_per_atom": 44, "magnetic_order": "none"}, "notes_on_the_results": {"notes": ["Every transition is moved up by 0.56 eV, which makes the least direct gap 2.98 eV, as in HSE06. That is also its band gap.", "The transition across r²SCAN's least direct gap, at Γ, is allowed: its Kane energy 2|p|²/m is 4.76 eV, as a mean over polarisations.", "Some polarisation reaches 1 per μm at 2.99 eV, and at 3.65 eV all of them do, a spread of 0.66 eV. The first polarisation lies at 3° from c and the last perpendicular to the bc plane, 89° apart.", "Up to 10 eV, the mean ε₂, smoothed by 0.1 eV, has peaks of 7.5 at 5.6 eV and 5.9 at 6.8 eV.", "Sunlight (AM1.5G) offers 2.0 mA/cm² above the band gap of 2.98 eV, of which a film 500 nm thick on a mirror, with no reflection at its front, absorbs 1.7. With only the radiative loss of a perfect absorber with that gap, a film's efficiency would be 4.1%.", "Spin–orbit coupling, which is left out, narrows the least direct gap by 0.17 eV, and may move the onsets by as much."]}, "run_times": {"this_property": ["HSE06 single point with band energies (12 atoms, 48 k-points, bands at 1 k-point): 17 s on 16 vCPUs (AMD EPYC).", "r²SCAN single point with independent-particle optics (12 atoms, 90 k-points, 104 bands, k·p interpolation between the k-points): 55 s on 4 vCPUs (AMD EPYC).", "r²SCAN single point with independent-particle optics (12 atoms, 90 k-points, 1 k-point for the optics, 19 empty bands): 29 s on 4 vCPUs (AMD EPYC).", "Together these used 10 vCPU-minutes."]}}